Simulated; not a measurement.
{"formula": "RbMgBrCl2", "space_group": "P4/mmm", "property": "Bader charges", "method": {"name": "r²SCAN+rVV10, with Bader's analysis of the density", "program": "our DFT code", "known_error": "In our tests on over 100 crystals, our DFT code's and VASP's mean charges of an element differed by 0.01 e in the median, and by about 0.3 e at most, in perchlorates, where our DFT code's match a calculation with all the electrons."}, "notes": ["A Bader charge is not an oxidation state: in a salt it's usually smaller, and in an alloy it also counts how the atoms share the space.", "Our own script averages the atoms' charges, and gives any maximum of the density on a bond between two like atoms of a non-metal or metalloid to those atoms.", "The remaining notes are on the crystal's structure and ground state.", "The gap of a halide in r²SCAN+rVV10 is typically 25 to 35% too narrow, by our tests."], "structure": {"cell": {"a": 4.971, "c": 5.316}, "sites": [["Rb", "1a", 0, 0, 0], ["Mg", "1d", 0.5, 0.5, 0.5], ["Br", "1c", 0.5, 0.5, 0], ["Cl", "2e", 0, 0.5, 0.5]], "relaxed_in": "r²SCAN+rVV10", "starting_structure": "a calculated one from the Alexandria database"}, "values": {"mean_charges_e": {"Rb": 0.87, "Mg": 1.74, "Br": -0.85, "Cl": -0.88}, "mean_basin_volumes_Å3": {"Rb": 27.4, "Mg": 5.6, "Br": 35.9, "Cl": 31.2}}, "ground_state": {"method": "r²SCAN+rVV10", "program": "our DFT code", "energy_above_hull_meV_per_atom": 17, "magnetic_order": "none"}, "run_times": {"this_property": ["Our DFT code, r²SCAN+rVV10 single point with Bader charges (5 atoms, 288 k-points): 8 s on 4 vCPUs (Intel Xeon)."]}}